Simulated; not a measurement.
{"formula": "Y3Ni4Ga4", "space_group": "Immm", "property": "magnetic ground state among collinear orders", "method": {"name": "r²SCAN", "program": "dft", "known_error": "On metals of V to Ni other than oxides and halides in our tests, it told rightly whether a magnet has a net moment or is an antiferromagnet in 82 of 96, made strong magnets' net moments 14% too large on average, and gave moments to 13 of 22 that have no magnetic order. Its competing phases and elements may have used any of our builds. Put on one zero, their energies agreed within 0.13 meV per atom in nine of ten, but about one magnetic run in fifty ended in another state."}, "notes": ["The moments are spins alone, and a site's is that within a sphere whose radius is about 0.4 of its atom's shortest bond.", "A label such as Ni1 counts that element's sites, in the structure's order.", "The polarisation is averaged over about 0.1 eV.", "Moments that are too large can reverse the polarisation's sign, as they do in iron.", "In our tests r²SCAN made most magnetic metals' net moments too large, a few by over half. A weak moment can be several times too large, and even a large one may not be real."], "caution": "Some of these results are doubtful; see the notes after them.", "values": {"magnetic_order": "ferromagnetic", "kind_of_order_is_decided_in_this_method": false, "net_moment_μB_per_formula_unit": 0.43, "magnetisation_T": 0.026, "site_moments_μB": {"Ni1": 0.24}, "spin_polarisation_at_fermi_level_percent": 5, "list_of_orders": [{"order": "parallel spins", "energy_meV_per_magnetic_atom": 0}, {"order": "spins opposed in all of the Ni1–Ni1 pairs at 12.15 Å", "energy_meV_per_magnetic_atom": 0.0}, {"order": "no moments", "energy_meV_per_magnetic_atom": 6.0}]}, "structure": {"cell": {"a": 3.793, "b": 4.139, "c": 24.543}, "sites": [["Y", "2a", 0, 0, 0], ["Y", "4j", 0.5, 0, 0.3518], ["Ni", "4i", 0, 0, 0.2526], ["Ni", "4j", 0.5, 0, 0.0986], ["Ga", "4i", 0, 0, 0.4481], ["Ga", "4j", 0.5, 0, 0.1962]], "relaxed_in": "r²SCAN", "starting_structure": "a calculated one from the Alexandria database"}, "ground_state": {"method": "r²SCAN", "program": "dft", "energy_above_hull_meV_per_atom": 44}, "notes_on_the_results": {"notes": ["By their coarse meshes of k-points, the list's energies can be several meV off.", "The magnetic order is undecided, since the lowest states are too close to rank with confidence. One of them has opposed spins and no net moment, and the values are for another. DFT often gives a metal weak moments that the real one lacks, so this one's may not be real.", "No state is clearly lower than this one, of those found from 11 collinear starts. The list's distances and energies, per magnetic atom, are from rougher runs with fewer k-points, on the structure relaxed from parallel spins. With the two compared states relaxed and with the full k-points, the best other state lies 0.1 meV per magnetic atom lower. That is so slight that parallel spins are shown by convention. The atoms that count as magnetic here are half of the Ni."]}}